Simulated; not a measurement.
{"formula": "CsPaSb2", "space_group": "R-3m", "property": "spin–orbit splittings at the band edges", "method": {"name": "r²SCAN with spin–orbit coupling", "program": "dft", "known_error": "In our tests on 11 semiconductors with no atom heavier than tellurium, r²SCAN's split-off energies were typically 5% under the measured ones (in Carrier and Wei, arXiv:cond-mat/0403409), while its gaps are usually too narrow, and its spin splittings have had only one test against measurement (Sakano et al., arXiv:1205.3005)."}, "notes": ["The bands, and so the gap, were made self-consistent with spin–orbit coupling, with no atom moved.", "The crystal has an inversion, which with time reversal keeps every level twofold, so no band's spins are split.", "Coordinates of k are in the reciprocal axes of the conventional cell.", "The remaining notes are on the crystal's structure and ground state.", "Few compounds of Pa have been made, so a missing competing phase is likelier than usual.", "Without spin–orbit coupling, a narrow gap in r²SCAN+rVV10 of a compound of Sb, Te, Hg or Tl can be too wide as well as too narrow.", "With spin–orbit coupling a gap in r²SCAN+rVV10 is usually too narrow, so it needn't be nearer the real one than the gap without."], "values": {"r²SCAN_gap_without_the_coupling_eV": 0.98, "r²SCAN_gap_with_the_coupling_eV": 0.86, "valence_top_at": "near k = (0.25, 0.04, 0.96)", "conduction_bottom_at": "near k = (0.12, 0, 1.5)", "valence_spin_splitting_meV": 0, "valence_spin_splitting_coefficient_α_eV_Å": 0, "conduction_spin_splitting_meV": 0, "conduction_spin_splitting_coefficient_α_eV_Å": 0}, "structure": {"cell": {"a": 4.541, "c": 26.431}, "sites": [["Cs", "3a", 0, 0, 0], ["Pa", "3b", 0, 0, 0.5], ["Sb", "6c", 0, 0, 0.2266]], "relaxed_in": "r²SCAN+rVV10", "starting_structure": "a calculated one from the Alexandria database"}, "ground_state": {"method": "r²SCAN+rVV10", "program": "dft", "energy_above_hull_meV_per_atom": 32, "magnetic_order": "none"}, "notes_on_the_results": {"notes": ["Without the coupling, the conduction edge at the zone-boundary point k = (0, 0, 1.5) has three levels within 280 meV. With it, the second pair of levels there lies 538 meV higher than the first, and the third 607 meV higher. The closest fit to one threefold level has a split-off energy of 510 meV. That doesn't count as a value, since they may be unrelated f levels of Pa.", "Without the coupling, the valence edge isn't a threefold level that lies clear of the other bands, so it gets no split-off energy."]}, "run_times": {"this_property": ["r²SCAN single point, 2 runs (4 atoms): 6 s (64 k-points) and 7 s (256 k-points) on 4 vCPUs (Intel Xeon).", "r²SCAN single point with band energies, 2 runs (4 atoms, 64 k-points): 8 s (bands at 36 k-points) and 9 s (bands at 49 k-points) on 4 vCPUs (Intel Xeon).", "r²SCAN+SOC single point with band energies (4 atoms, 64 k-points, with a search for the band edges over many further k-points): 8 s on 16 vCPUs (Intel Xeon).", "Together these used 4.1 vCPU-minutes."]}}